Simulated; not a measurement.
{"formula": "LiNb13O33", "space_group": "C2/m", "property": "spin–orbit splittings at the band edges", "method": {"name": "r²SCAN with spin–orbit coupling", "program": "dft", "known_error": "In our tests on 11 semiconductors with no atom heavier than tellurium, r²SCAN's split-off energies were typically 5% under the measured ones (in Carrier and Wei, arXiv:cond-mat/0403409), while its gaps are usually too narrow, and its spin splittings have had only one test against measurement (Sakano et al., arXiv:1205.3005)."}, "notes": ["The bands, and so the gap, were made self-consistent with spin–orbit coupling, with no atom moved.", "The crystal has an inversion, which with time reversal keeps every level twofold, so no band's spins are split.", "Coordinates of k are in the reciprocal axes of the conventional cell.", "The remaining notes are on the crystal's structure and ground state.", "The gap in r²SCAN is typically 20 to 30% too narrow, by our tests."], "structure": {"cell": {"a": 22.475, "b": 3.811, "c": 15.458, "beta": 91.85}, "sites": [["Li", "2a", 0, 0, 0], ["Nb", "2d", 0, 0.5, 0.5], ["Nb", "4i", 0.2081, 0, 0.1255], ["Nb", "4i", 0.2754, 0, 0.363], ["Nb", "4i", 0.3448, 0, 0.5957], ["Nb", "4i", 0.3644, 0, 0.0314], ["Nb", "4i", 0.4137, 0, 0.8248], ["Nb", "4i", 0.4295, 0, 0.2714], ["O", "2c", 0, 0, 0.5], ["O", "4i", 0.0709, 0, 0.7467], ["O", "4i", 0.1093, 0, 0.1622], ["O", "4i", 0.152, 0, 0.9969], ["O", "4i", 0.1795, 0, 0.3998], ["O", "4i", 0.2326, 0, 0.2355], ["O", "4i", 0.2493, 0, 0.6375], ["O", "4i", 0.2779, 0, 0.0692], ["O", "4i", 0.3048, 0, 0.4738], ["O", "4i", 0.3188, 0, 0.8892], ["O", "4i", 0.3465, 0, 0.3055], ["O", "4i", 0.3717, 0, 0.7136], ["O", "4i", 0.4006, 0, 0.1341], ["O", "4i", 0.4179, 0, 0.5486], ["O", "4i", 0.4335, 0, 0.9564], ["O", "4i", 0.4652, 0, 0.3801], ["O", "4i", 0.4885, 0, 0.7907]], "relaxed_in": "r²SCAN", "starting_structure": "a calculated one from the Materials Project"}, "values": {"r²SCAN_gap_without_the_coupling_eV": 2.25, "r²SCAN_gap_with_the_coupling_eV": 2.24, "valence_top_at": "near k = (0.17, 0.5, 0)", "conduction_bottom_at": "zone-boundary point k = (1, 0, 0)", "valence_spin_splitting_meV": 0, "valence_spin_splitting_coefficient_α_eV_Å": 0, "conduction_spin_splitting_meV": 0, "conduction_spin_splitting_coefficient_α_eV_Å": 0}, "ground_state": {"method": "r²SCAN", "program": "dft", "energy_above_hull_meV_per_atom": 22, "magnetic_order": "none"}, "notes_on_the_results": {"notes": ["Without the coupling, neither edge is a threefold level that lies clear of the other bands, so no split-off energy is given."]}, "run_times": {"this_property": ["r²SCAN+SOC single point with band energies (47 atoms, 20 k-points, with a search for the band edges over many further k-points): 74 s on 16 vCPUs (AMD EPYC)."]}}